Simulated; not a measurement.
{"formula": "CsYCdI6", "space_group": "P312", "property": "relaxed structure and formation energy", "method": {"name": "r²SCAN+rVV10", "program": "our DFT code"}, "notes": ["A learned potential took the relaxation's first steps, and DFT finished it. No distortion of lower symmetry was looked for, except any that an order of spins or orbitals brings, so the crystal may be unstable against one.", "The values with spin–orbit coupling rest on a further run, with no atom moved. All the others leave it out. In our tests on six compounds, our DFT code and VASP differed by 0.01 eV per atom on average in the coupling's effect on the formation energy.", "The hull is built from a list of measured and predicted phases of these elements, in the same method. Most of those were relaxed by a learned potential and then loosely by DFT, which in a few left the potential's cell as it was.", "In our tests the cohesive energies of 22 transition metals missed by 0.4 eV per atom on average, and a compound carries its elements' errors in proportion.", "Our list of phases has no other structure of this formula, so none was compared.", "The gap of a halide in r²SCAN+rVV10 is typically 25 to 35% too narrow, by our tests.", "With spin–orbit coupling a gap in r²SCAN+rVV10 is usually too narrow, so it needn't be nearer the real one than the gap without."], "structure": {"cell": {"a": 7.696, "c": 8.527}, "sites": [["Cs", "1a", 0, 0, 0], ["Y", "1d", "1/3", "2/3", 0.5], ["Cd", "1f", "2/3", "1/3", 0.5], ["I", "6l", 0.3668, 0.0033, 0.705]], "relaxed_in": "r²SCAN+rVV10", "before_relaxation": {"source": "a calculated one from the Alexandria database", "space_group": "P312", "cell": {"a": 7.878, "c": 8.683}, "sites": [["Cs", "1a", 0, 0, 0], ["Y", "1d", "1/3", "2/3", 0.5], ["Cd", "1f", "2/3", "1/3", 0.5], ["I", "6l", 0.3746, 0.0009, 0.7035]]}}, "values": {"formation_energy_eV_per_atom": -1.32, "energy_above_hull_meV_per_atom": 55, "cohesive_energy_eV_per_atom": 3.01, "band_gap_eV": 2.96, "gap_is_direct": true, "least_direct_gap_eV": 2.96, "density_g_per_cm3": 4.16, "volume_Å3_per_atom": 48.6, "magnetic_order": "none", "formation_energy_with_spin_orbit_eV_per_atom": -1.304, "band_gap_with_spin_orbit_eV": 2.66, "least_direct_gap_with_spin_orbit_eV": 2.66, "dimensions_of_bonding": 3, "is_polar": false, "nearest_neighbours_Å": {"Cd–I": 3.0, "Y–I": 3.03, "Cs–I": 3.77}, "neighbours": {"Cs": "6 I at 3.77 Å [CsI₆ octahedron, angles 80 to 100°]", "Y": "6 I at 3.03 Å [YI₆ octahedron, angles 84 to 96°]", "Cd": "6 I at 3.00 Å [CdI₆ octahedron, angles 85 to 96°]", "I": "1 Cd at 3.00 Å, 1 Y at 3.03 Å and 1 Cs at 3.77 Å"}, "lowest_mixture_of_other_formulas": [{"formula": "Cs3YI6", "space_group": "P4_2/m", "share_of_atoms": 0.37, "formation_energy_eV_per_atom": -1.773, "structure_is_by_analogy": true}, {"formula": "CdI2", "space_group": "P6_3mc", "share_of_atoms": 0.333, "formation_energy_eV_per_atom": -0.71, "structure_is_from": "the Materials Project"}, {"formula": "YI3", "space_group": "R-3", "share_of_atoms": 0.296, "formation_energy_eV_per_atom": -1.624, "structure_is_from": "the Materials Project"}], "energy_above_that_mixture_meV_per_atom": 55}, "notes_on_the_results": {"notes": ["Through its 6 I, Y shares edges with 3 Cd. Through its 6 I, Cd shares edges with 3 Y. That count leaves out Cs.", "The formation energy is relative to bcc Cs, hcp Y (ferromagnetic in r²SCAN+rVV10, unlike the real metal; the moments lower that metal by about 40 meV per Y atom), hcp Cd and solid I₂.", "No moments survive from a start with parallel spins.", "The band gap is direct, at Γ. The valence bands are as high at a point near k = (0, 0, 0.34), to within 0.01 eV. Here k is in the reciprocal axes of the conventional cell."], "on_the_method": {"known_error": "On compounds with a large volume per atom in our tests, it missed measured formation enthalpies by 0.06 eV per atom and volumes by 1.7% on average. Its competing phases and elements may have used any of our builds. Put on one zero, their energies agreed within 0.13 meV per atom in nine of ten, but about one magnetic run in fifty ended in another state."}}, "run_times": {"relaxation_and_ground_state": ["The learned potential PET-MAD, first guess at the structure, which DFT may not use (9 atoms): 14 s on 4 vCPUs (AMD EPYC).", "Our DFT code, r²SCAN+rVV10 single point, 2 runs (9 atoms, 3×3×3 k-mesh): 11 s and 31 s (spin-polarised) on 4 vCPUs (Intel Xeon).", "Our DFT code, r²SCAN+rVV10 relaxation (9 atoms, 3×3×3 k-mesh, 9 steps): 60 s on 4 vCPUs (Intel Xeon).", "Our DFT code, r²SCAN+rVV10 relaxation (9 atoms, 5×5×5 k-mesh, 2 steps): 5 s on 16 vCPUs (AMD EPYC).", "Our DFT code, r²SCAN+rVV10 single point with band energies (9 atoms, 3×3×3 k-mesh, bands at 39 k-points): 26 s on 16 vCPUs (Intel Xeon).", "Our DFT code, r²SCAN+rVV10 single point with band energies, 2 runs (9 atoms, 3×3×3 k-mesh): 20 s (bands at 6 k-points) and 21 s (bands at 14 k-points) on 4 vCPUs (Intel Xeon).", "Our DFT code, r²SCAN+rVV10+SOC single point with band energies, 2 runs (9 atoms, 3×3×3 k-mesh): 11 s (with a search for the band edges over many further k-points) and 12 s (bands at 8 k-points) on 16 vCPUs (AMD EPYC).", "Together these used 25 vCPU-minutes."]}}